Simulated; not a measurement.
{"formula": "Zn4P6ON12", "space_group": "I-43m", "property": "large polarons", "method": {"name": "r²SCAN, by Fröhlich's model and Feynman's solution of it, from the band masses, the Born charges and the vibrations at Γ", "program": "dft", "known_error": "In our tests on six simple semiconductors and halides, the electrons' coupling lay within 20% of the value that follows from measurements in five (listed by Devreese, arXiv:cond-mat/0004497) and was half of it in CuCl (whose measured phonon we took from memory), and holes, edges of d or f bands and compounds of Pb, Bi or Po weren't tested."}, "notes": ["Masses are in electron masses, at the polar phonons' energy from each band edge, and α is the Fröhlich coupling. The model leaves out short-range forces, which can trap a carrier whatever its α.", "The remaining notes are on the crystal's structure and ground state.", "The gap in r²SCAN is typically 20 to 30% too narrow, by our tests."], "structure": {"cell": {"a": 8.023}, "sites": [["Zn", "8c", 0.1483, 0.1483, 0.1483], ["P", "12d", 0.25, 0.5, 0], ["O", "2a", 0, 0, 0], ["N", "24g", 0.1374, 0.1374, 0.4015]], "relaxed_in": "r²SCAN", "starting_structure": "a calculated one from the Materials Project"}, "values": {"electron_frohlich_coupling": null, "electron_polaron_binding_meV": null, "electron_polaron_mass_m_e": null, "hole_frohlich_coupling": 2.69, "hole_polaron_binding_meV": 239, "hole_polaron_mass_m_e": null, "mean_longitudinal_polar_phonon_meV": 85}, "ground_state": {"method": "r²SCAN", "program": "dft", "energy_above_hull_meV_per_atom": 0, "magnetic_order": "none"}, "notes_on_the_results": {"notes": ["ε∞ is 4.15 and ε₀ is 8.58, and 1/ε∞ − 1/ε₀, as a mean over directions, is 0.125. The longitudinal polar modes that screen most lie between 26 and 143 meV. One mean stands for them only roughly.", "Electrons, at Γ: the conductivity mass is 1.0, and α uses ⟨√m⟩² = 0.85. Summed over the polar modes, α is 1.52, and with a mean phonon of 85 meV the length √(ħ/2mω) is 7.3 Å. The polaron is bound by 133 meV, and its mass is 1.3. None of these numbers for the electrons counts as a value, since in r²SCAN another valley at P, or a flat stretch of the band, lies within 0.05 eV of their edge, and the model leaves that out.", "Holes, at N: the conductivity mass is 2.9, and α uses ⟨√m⟩² = 2.6. Summed over the polar modes, α is 2.69, and with a mean phonon of 85 meV the length √(ħ/2mω) is 4.1 Å. The polaron is bound by 239 meV, and its mass is 5.8. With the band's anisotropy, the coupling adds to the polaron's mass, to first order, as α = 3.27 would in a round band. By direction and band, the masses run from about 1.4 to 14 or more, so one mass stands for them only roughly. So heavy a carrier, with so short a length, may really be a small polaron, which this model doesn't describe. The band is no ellipsoid, and by a rough estimate its warping could change the polaron's mass by over a fifth. So the polaron's mass counts as no value.", "Each band within 0.12 eV of an edge is calculated out to 0.4 Å⁻¹ from it, and interpolated smoothly between the calculated directions. The conductivity mass is from the carriers' mean squared speed in those bands, by Boltzmann's weights. Their kT is set to two fifths of the phonons' energy, so that a parabolic band's current would be carried at that energy.", "For the coupling and the range of masses, a band is taken as a parabola in each direction, which understates α and the polaron's mass where it flattens further out. Where it doesn't reach the phonons' energy, the parabola is fitted where it comes nearest to that, and is rough. In the coupling, a split-off band counts by its Boltzmann factor at 300 K, or is left out if it's over 0.04 eV away and flat in some direction. A polaron's mass is the conductivity mass times the factor that Feynman's whole solution gives for the ellipsoid that best fits its band."]}, "run_times": {"this_property": ["r²SCAN DFPT Γ-point phonons, permittivity and Born charges with their ground state (23 atoms, 32 k-points, 32-point k-mesh for the field's response in a reduced basis): 2.4 min on 16 vCPUs (AMD EPYC).", "r²SCAN single point with band energies, 2 runs (23 atoms, 32 k-points, bands at 49 k-points): 9 s each on 16 vCPUs (AMD EPYC).", "r²SCAN single point with band energies, 4 runs (23 atoms, 32 k-points): from 9 s (bands at 2 k-points) to 5.3 min (bands at 169 k-points) on 4 vCPUs, summing to 5.9 min.", "Together these used 67 vCPU-minutes."]}}